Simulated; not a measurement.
{"film": "amorphous In–Zn oxide (In:Zn = 5:1)", "defect": "one added H", "method": "Plane-wave PAW DFT in VASP 6.6.1, with the potentials In_d, Ga_d_GW, Zn, O and H, at 450 eV, in a periodic amorphous cell of about 72 metal atoms, made self-consistent at the one k-point (¼, ¼, ¼). Each run begins with a rough one in PBEsol, which in a charged cell gives a BRMIX warning, as it starts from neutral atoms. Every run is a single point at a structure that r²SCAN relaxed in our DFT code, in a cell that a learned potential had quenched. A defect's structure is a minimum from a search about one site. It needn't be the lowest there, nor its charge the stable one. The cell has one defect for about 100 O, and a uniform background cancels any charge. Its O are matched to the perfect film's by the least movement, which also names any vacant site, and a distance from the defect is from the nearest of that site and its H. r²SCAN and LAK are meta-GGAs, and HSE06 is a screened hybrid. A quadrupole coupling, as NMR sees it, is C_Q = eQV_zz/h, where V_zz is the largest principal value in size of the electric field gradient at the nucleus, with the atoms at rest and no spin. η is that tensor's asymmetry, from 0 to 1, and near 1 the sign of C_Q means little. Q is 2.85783 for ²H, −25.58 for ¹⁷O, 772 for ¹¹⁵In, 107 for ⁷¹Ga and 122 for ⁶⁷Zn, in mb (Pyykkö, Mol. Phys. 116, 1328, 2018), the last good to 8%. The cores are frozen, so their polarisation is left out. The atoms described are any H, any hydroxyl's O, the nearest metal to any H on metal and, where electrons are trapped, the nearby metal or pair of metals whose spheres gain most s electrons in r²SCAN. Beside an H, those must also match the metals that hold the electrons in our DFT code. If that leaves no O or no metal, the most changed one is added, which is that within 4 Å whose 1s level the defect moves most, up or down. In, Ga and Zn count as bonded to O within 2.65, 2.35 and 2.5 Å, and to H within 2.45, 2.2 and 2.25, and H to O within 1.3.", "film's_making": "The film is modelled by 7 cubic, periodic and stoichiometric cells of 174 atoms, with no surface and no hydrogen of their own. A learned potential cooled each from a melt, at 30 K/ps from 1,900 to 700 K, at no pressure. Most compositions were cooled more slowly, but those like this one then tend to crystallise. 1 more of this film's cells was dropped for beginning to crystallise. r²SCAN relaxed the cells to zero pressure, though a cube keeps a shear stress of about 1 GPa, and aged them: it put a vacancy (neutral, and +2) or a proton at each O, or a hydride beside each metal atom, relaxed, undid that and relaxed again, and kept any form that was over 0.04 eV lower with no O–O or metal–metal bond. A wider search can still find lower ones. A sputtered or ALD film isn't made so, and its structure may differ.", "known_errors": "Against PySCF's r²SCAN with all electrons in 11 small molecules, the gradients at In, Ga and Zn were on average 10 to 12% too small with the usual potentials, and 2 to 4% with semicore ones, which free the next s and p shells. With either they were about 4% too small at O, and 3% too large at H. In four cells of amorphous InGaZnO₄, semicore potentials raised In's by 10%, Ga's by 9% and Zn's by 4%. No value here is corrected for that. In five defects' cells with the usual potentials, a cutoff of 600 eV or four k-points moved an element's in r²SCAN by under 1% on average. No larger cell was tried, and no second code has repeated a film.", "lab_check": "Against seven measured couplings of Zn, Ga and O in crystalline oxides and hydroxides, r²SCAN's median miss was 20%, which misses our bar of 15%, LAK's 20% and HSE06's 18%. r²SCAN's were 20 to 26% too small at three Ga, 43% at the one Zn, and up to 17% too large at three O. With semicore potentials, which we tried afterwards, its median miss was 18%. We found none at In or H, or in a film.", "series": "Quadrupole couplings: added H atoms in amorphous In–Zn oxide (In:Zn = 5:1)", "cell": {"name": "cell 5, site 143", "atoms_with_no_defect": "In60 Zn12 O102", "side_Å": 13.24, "film's_density_g/cm³": 6.63}, "charge": "+1", "hydrogen_is": "a hydroxyl", "atoms_within_4_Å_of_the_defect_or_described_below,_by_their_numbers_in_this_cell,_xyz_in_Å": "H 174: 0.00 0.00 0.00; O 98: 0.84 0.02 0.49; Zn 67: 1.93 -1.41 -0.72; O 143: 0.24 -2.09 -1.43; In 15: 1.40 2.12 0.30; In 3: -0.11 -0.99 2.37; O 92: -0.45 2.55 -0.60; O 127: -2.02 -0.34 1.80; In 48: -1.73 1.51 -1.95; Zn 71: -0.27 -0.93 -3.02; O 131: 0.09 1.01 -3.04; O 163: -0.04 -2.89 1.53; Zn 60: -3.35 -0.60 0.47; O 155: -3.26 1.09 -0.55; In 38: -1.04 -3.35 -0.23; O 172: 3.06 -0.07 -1.73; O 102: -2.17 -0.42 -2.89; O 74: -0.16 0.84 3.54; O 147: 1.91 -1.52 2.99; O 166: 3.42 1.75 0.58; O 75: -3.03 -2.42 -0.38; In 34: 2.22 1.45 -2.95; O 158: 2.93 -2.65 0.49", "nuclei": [{"nucleus": "²H of atom 174", "is": "a hydroxyl's H", "neighbours_(and_how_many_O_each_metal_has)": "nearest O at 0.969 and 2.55 Å; its O has Zn at 2.17 Å (5 O), In at 2.19 Å (5 O), In at 2.34 Å (6 O)", "C_Q_MHz": {"r²SCAN": 0.299, "LAK": 0.299, "HSE06": 0.301}, "η": {"r²SCAN": 0.03, "LAK": 0.04, "HSE06": 0.04}}, {"nucleus": "¹⁷O of atom 98", "is": "a hydroxyl's O", "neighbours_(and_how_many_O_each_metal_has)": "Zn at 2.17 Å (5 O), In at 2.19 Å (5 O), In at 2.34 Å (6 O); H at 0.969 Å", "from_the_defect_Å": 0.97, "in_the_perfect_film": "Zn at 1.93 Å (4 O), In at 2.05 Å (5 O), In at 2.13 Å (6 O)", "moved_from_there_Å": 0.15, "in_the_perfect_film_in_r²SCAN": {"C_Q_MHz": 5.16, "η": 0.38}, "C_Q_MHz": {"r²SCAN": -6.23, "LAK": -6.6, "HSE06": -6.19}, "η": {"r²SCAN": 0.29, "LAK": 0.24, "HSE06": 0.32}}, {"nucleus": "¹¹⁵In of atom 15", "is": "the most changed metal within 4 Å", "neighbours": "O at 2.07, 2.10, 2.12, 2.14 and 2.19 Å; nearest metal In at 3.14 Å", "from_the_defect_Å": 2.56, "in_the_perfect_film": "O at 2.05, 2.12, 2.14, 2.15 and 2.18 Å; nearest metal In at 3.16 Å", "moved_from_there_Å": 0.11, "in_the_perfect_film_in_r²SCAN": {"C_Q_MHz": 194, "η": 0.03}, "C_Q_MHz": {"r²SCAN": -219, "LAK": -218, "HSE06": -231}, "η": {"r²SCAN": 0.32, "LAK": 0.32, "HSE06": 0.31}}], "other_atoms_within_4_Å": {"columns": "the atom (and its neighbours), its distance from the defect in Å, C_Q in MHz in the perfect film in r²SCAN, the same here in r²SCAN, LAK and HSE06, and η here in r²SCAN", "rows": ["Zn 67 (5 O, was 4 O) 2.50 13.7 15.6 16.2 16.2 0.45", "O 143 (In2Zn2) 2.55 -1.46 1.84 1.77 -1.90 0.99", "In 3 (6 O) 2.57 -105 228 228 242 0.56", "O 92 (In3) 2.66 4.28 5.14 4.75 5.42 0.70", "O 127 (In2Zn) 2.73 5.01 5.07 4.57 5.38 0.15", "In 48 (5 O) 3.01 102 -80 -79 -84 0.43", "Zn 71 (4 O) 3.17 -20.2 -21.7 -22.0 -22.6 0.60", "O 131 (In3Zn) 3.21 2.31 2.27 2.18 2.39 0.39", "O 163 (In3) 3.27 3.97 4.13 3.78 4.41 0.41", "Zn 60 (4 O) 3.44 23.6 22.7 23.2 23.2 0.42", "O 155 (In3Zn) 3.48 1.86 1.87 1.72 1.98 0.40", "In 38 (5 O) 3.51 122 117 115 122 0.53", "O 172 (In3Zn) 3.52 -2.88 -3.18 -2.97 -3.37 0.79", "O 102 (In2Zn2) 3.64 1.76 1.68 1.63 -1.76 0.90", "O 74 (In4) 3.65 1.42 1.26 1.18 -1.36 0.96", "O 147 (In3Zn) 3.86 -3.64 -3.52 -3.28 -3.72 0.69", "O 166 (In4) 3.88 2.70 3.40 3.11 3.60 0.33", "O 75 (In2Zn2) 3.90 2.25 2.26 2.09 2.43 0.63", "In 34 (6 O) 3.97 144 142 141 150 0.26", "O 158 (In3Zn) 3.98 -1.77 -2.06 -1.91 -2.14 0.43"]}, "run_times": ["r²SCAN ground state, with core levels and field gradients, in VASP, 2 runs (174 to 175 atoms): 475 to 641 s each on 16 vCPUs (AMD EPYC).", "LAK ground state, with core levels and field gradients, in VASP (175 atoms): 577 s on 16 vCPUs (AMD EPYC).", "HSE06 ground state, with core levels and field gradients, in VASP (175 atoms): 2,614 s on 16 vCPUs (AMD EPYC)."]}